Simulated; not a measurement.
{"formula": "TeSO4", "space_group": "Cc", "property": "Pockels effect", "method": {"name": "r²SCAN perturbation theory for χ⁽²⁾, the Raman tensors, the Born charges and the vibrations at Γ, in a clamped cell at 0 K and at low optical frequency", "program": "The DFT code, with our own scripts for combining those by Veithen, Gonze and Ghosez's formula", "known_error": "In our tests on ten bulk crystals with gaps over 1.5 eV in r²SCAN, a main entry was typically 16% from the measured one and 0.6 to 1.3 times it, but three or four times off against films of AlN and GaN, and other entries were rougher."}, "notes": ["r is in Voigt's notation, with x along a, y along b and z normal to both. Symmetry gives the entries that aren't listed, and all change sign in the inverted crystal.", "Each largest value is over all polarisations of the light and directions of the field. The field's sense, which isn't given, is the one that makes r positive, and its parts' signs follow that.", "A field E changes the refractive index n by −n³rE/2.", "A direction in square brackets is a lattice vector's.", "The electrons' and the ions' parts are given for the six largest entries only.", "The values leave out spin–orbit coupling.", "The remaining notes are on the crystal's structure and ground state.", "The gap in r²SCAN is typically 20 to 30% too narrow, by our tests.", "With spin–orbit coupling a gap in r²SCAN is usually too narrow, so it needn't be nearer the real one than the gap without."], "structure": {"cell": {"a": 7.761, "b": 12.311, "c": 4.414, "beta": 120.8}, "sites": [["Te", "4a", 0, 0.1126, 0], ["S", "4a", 0.0228, 0.3736, 0.2621], ["O", "4a", -0.0015, 0.2534, 0.3208], ["O", "4a", 0.2083, 0.368, 0.1815], ["O", "4a", 0.3569, 0.0963, 0.401], ["O", "4a", 0.4788, 0.451, 0.8715]], "relaxed_in": "r²SCAN", "starting_structure": "a calculated one from the Alexandria database"}, "values": {"largest_r_pm_per_V": 27.4, "largest_n3r_pm_per_V": 246, "largest_n3r_over_the_permittivity_along_the_field_pm_per_V": 13.0, "of_the_largest_r": {"light_polarised": "along [101]", "field": "at θ = 53° from z and φ = 0° from x", "electrons_part_pm_per_V": 2.27, "ions_part_pm_per_V": 25.1, "clamped_permittivity_along_the_field": 25.3, "vibrations_that_give_most": [{"frequency_cm-1": 78, "part_pm_per_V": 13.5, "kinetic_energy": "70% on O, 20% on S and 11% on Te"}, {"frequency_cm-1": 285, "part_pm_per_V": 4.37, "kinetic_energy": "70% on O, 20% on Te and 10% on S"}, {"frequency_cm-1": 226, "part_pm_per_V": 3.65, "kinetic_energy": "73% on O, 17% on Te and 11% on S"}]}, "of_the_largest_n3r_over_the_permittivity": {"light_polarised": "along [101]", "field": "at θ = 72° from z and φ = 180° from x", "refractive_index": 2.08, "r_pm_per_V": 15.7, "electrons_part_pm_per_V": 1.35, "ions_part_pm_per_V": 14.3, "clamped_permittivity_along_the_field": 10.9, "vibrations_that_give_most": [{"frequency_cm-1": 78, "part_pm_per_V": 5.27, "kinetic_energy": "70% on O, 20% on S and 11% on Te"}, {"frequency_cm-1": 285, "part_pm_per_V": 3.42, "kinetic_energy": "70% on O, 20% on Te and 10% on S"}]}, "r_pm_per_V": {"r11": -15.3, "r53": -11.4, "r51": -10.1, "r13": -8.59, "r31": -6.49, "r21": -2.77, "r23": -2.74, "r62": -0.91, "r42": -0.8, "r33": 0.45}, "electrons_parts_pm_per_V": {"r11": -1.32, "r53": -0.93, "r51": -0.74, "r13": -0.77, "r31": -0.83, "r21": 0.07}, "ions_parts_pm_per_V": {"r11": -14.0, "r53": -10.5, "r51": -9.38, "r13": -7.82, "r31": -5.66, "r21": -2.84}, "refractive_indices_for_light_polarised": {"at θ = 42° from z and φ = 180° from x": 1.82, "along b": 2.052, "at θ = 48° from z and φ = 0° from x": 2.085}}, "ground_state": {"method": "r²SCAN", "program": "dft", "energy_above_hull_meV_per_atom": 90, "magnetic_order": "none"}, "notes_on_the_results": {"notes": ["The electrons' response keeps r²SCAN's own gap, which is about 3.5 eV on its k-mesh, though a mesh can miss the band edges. The cell is clamped, as above its acoustic resonances, so the part that a piezoelectric strain adds is left out.", "The product n³r is largest for about the same light and field as r."]}, "run_times": {"this_property": ["r²SCAN DFPT Raman tensors and χ⁽²⁾ with their ground state (12 atoms, 36 k-points, 96-point k-mesh for the density and further k-points of its own for the field's response): 1.8 min on 16 vCPUs (AMD EPYC).", "r²SCAN DFPT Γ-point phonons, permittivity and Born charges with their ground state (12 atoms, 54 k-points, further k-points of its own for the field's response): 22 s on 16 vCPUs (AMD EPYC).", "Together these used 34 vCPU-minutes."]}}